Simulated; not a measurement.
{"step": "Rh(acac)(CO)2* + O* → Rh(acac)(CO)* + CO2*", "abbreviations": {"acac": "acetylacetonate, C5H7O2"}, "face": "Rh(111)", "about": "Part of a network of reactions for the thermal atomic layer deposition of Rh on itself. The slab was cut from the crystal at rev-vdW-DF2's lattice (a = 3.811 Å), and is 6.6 Å thick, with its lowest 50% of atoms held. In rev-vdW-DF2's tests of this slab with Cl, CO and an adatom, a finer k-mesh than the energies' moved an energy of adsorption by up to 0.01 eV (0.6%), a wider cell (where the site was the same) by 0.04 eV (2.1%), and more held layers by 0.06 eV (3.0%), where the percentages are of those energies' mean size. The clean slab has no moment in rev-vdW-DF2, but r²SCAN+rVV10 has a magnetic state that is 3 meV an atom lower, which isn't used.", "method": "Plane-wave PAW DFT in our DFT code. rev-vdW-DF2 made the structures and vibrations, from starts that learned potentials proposed, and r²SCAN+rVV10, optB88-vdW and RPBE are single points on those structures. optB88-vdW is close kin to rev-vdW-DF2, so their agreement shows little, and RPBE has no dispersion, so it binds large fragments too weakly. A star marks what is adsorbed. Each fragment is alone in its cell on a clean face, where a film that grows is crowded and rough. Energies are electronic, with no zero-point energy unless they say so. The slab is Rh100, with its lowest 50 atoms held, in a cell of 1.57 nm² by 25 Å, with a dipole correction. Its k-mesh is 2×2 shifted for structures and 3×3 for energies, which are extrapolated from a Gaussian smearing of 0.2 eV. Each energy had a search for lower electronic states. rev-vdW-DF2's also tested for a magnet, and the other methods have spin only where it found one. Wavenumbers are with the slab held still, so by the reduced mass the stretch of a bond to one of its atoms is too low, by up to about half where that atom is much the lighter. Reactants and products are each at their lowest found, and apart, from runs that aren't among those timed here. For a metal complex that any cycle doses, a whole silane, H2, O2, O3 and N2O, that is only among the forms in which it lands from the gas. Atoms count as bonded within 1.22 times the sum of their covalent radii plus 0.1 Å, and hollows of different stacking aren't told apart.", "search": "The learned potential PET-MAD began 36 scans and 80 guesses with the bonds half made, and refined the lowest, which it also tried at 24 other places. Another learned potential climbed from 32 copies of the lowest tops. DFT tried 2 of the lowest paths, and a lower one may exist. Moves between sites and conformers are taken to be faster than the step. One calculator jumped between all these structures, which is the likely cause of any warning on its trajectory's energy.", "known_errors": ["Against 15 barriers of small molecules on Ru, Rh, Ir and NiAl, derived from measurements (three are those of functionals that match molecular beams, one of them RPBE), the mean absolute error was 0.41 eV (46% of the mean size) in rev-vdW-DF2, 0.50 (55%) in r²SCAN+rVV10, 0.35 (39%) in optB88-vdW and 0.16 (18%) in RPBE. On average rev-vdW-DF2 put the 7 from the gas 0.56 eV (77%) too low, the 5 splittings on the surface 0.29 eV (31%) too low and the 3 recombinations 0.28 eV (22%) too high. In rev-vdW-DF2, 29 differences between them of over 0.2 eV (0.87 on average) were 58% off, and 86% had the right sign. So rev-vdW-DF2 missed our pass mark (0.2 eV and 25%, with differences under 50% off and 85% right in sign). RPBE met it. Trends between faces are barely tested. No measured case had a halogen, a precursor or a large ligand, or was on Mo or a silicide.", "In all 26 whole reactions that were checked against tabulated enthalpies (of metal halides, carbonyls and RuO₄), all four methods put the way from the gaseous precursor to the film too far uphill, by a mean 1.6 to 1.9 eV a molecule (47% to 57% of the mean size). Their spread doesn't show this error, and how it's shared among the steps is unknown.", "A random 162 steps were searched again on PET-MAD alone, about three times as hard and from another seed. In rev-vdW-DF2 its top was over 0.1 eV lower (about 14% of a typical barrier) in 24, and that much higher in 11. Only 10 of the lower ones were converged saddles that lead to the products, and those were at most 0.5 eV lower.", "As a test of the program alone, VASP made r²SCAN+rVV10 single points on the same structures for 1099 steps of smaller fragments without spin. Its barriers differed from our DFT code's by a mean 0.004 eV (0.6% of their mean size), and by at most 0.03."], "outcome": "The top is a saddle that was converged on DFT's forces, with a negative curvature along its mode. DFT relaxations from its two sides gave the structures before and after it. Those could stop at 0.05 eV/Å, so either may be a shelf and no true minimum. It's the highest point of a path of several stages, not all of which DFT followed.", "top_above_the_reactants_eV": {"rev-vdW-DF2": 1.23, "r²SCAN+rVV10": 1.29, "optB88-vdW": 1.23, "RPBE": 1.32, "range": "0.09 eV, 7% of their mean size (0.06 eV without RPBE)"}, "reaction_energy_eV": {"rev-vdW-DF2": 0.83, "r²SCAN+rVV10": 1.02, "optB88-vdW": 0.78, "RPBE": 0.21, "range": "0.81 eV, 114% of their mean size (0.24 eV without RPBE)", "signs": "agree"}, "rates": {"about": "By transition-state theory, at kT/h over the highest in free energy of the top and the two sides, with no tunnelling, diffusion or count of equivalent paths. Where two fragments meet, a constant is per site, and is to be multiplied by both coverages. The adsorbate's atoms vibrate harmonically on a rigid slab, with imaginary modes and those under 50 cm⁻¹ raised to that, which understates the entropy of what is loosely bound.", "°C": [200, 300, 400], "forward": {"rev-vdW-DF2_zero_point_change_to_the_top_eV": -0.02, "rev-vdW-DF2_prefactor_over_the_top_at_300_°C_per_s": "7.7e+12", "log10_rate_constant_per_s": {"rev-vdW-DF2": [0.0, 2.3, 3.9], "r²SCAN+rVV10": [-0.7, 1.7, 3.4], "optB88-vdW": [0.0, 2.2, 3.9], "RPBE": [-1.0, 1.5, 3.2], "range": [1.0, 0.8, 0.7], "range_without_RPBE": [0.7, 0.6, 0.5]}}, "backward": {"rev-vdW-DF2_zero_point_change_to_the_top_eV": -0.06, "rev-vdW-DF2_prefactor_over_the_top_at_300_°C_per_s": "2.3e+10", "log10_rate_constant_per_s": {"rev-vdW-DF2": [6.8, 7.4, 7.8], "r²SCAN+rVV10": [8.2, 8.5, 8.8], "optB88-vdW": [6.2, 6.9, 7.4], "RPBE": [-0.8, 1.1, 2.5], "range": [9.0, 7.4, 6.3], "range_without_RPBE": [2.0, 1.6, 1.4]}}}, "in_rev-vdW-DF2": {"apart": {"Rh(acac)(CO)2*": "Rh to 3 Rh; C to 1 Rh (×4); O to 1 Rh", "O*": "O to 3 Rh", "Rh(acac)(CO)*": "Rh to 3 Rh; C to 1 Rh (×3); O to 1 Rh", "CO2*": "no bond to the slab"}, "along_the_path": {"before": {"eV_against_the_top_on_the_structures_mesh": -0.7, "parting_Rh1–C18_Å": 1.96, "forming_C18–O20_Å": 2.57, "bonded": "Rh to 3 Rh; C to 1 Rh (×4); O to 1 Rh; O to 3 Rh"}, "top": {"eV_against_the_top_on_the_structures_mesh": 0.0, "parting_Rh1–C18_Å": 1.98, "forming_C18–O20_Å": 1.66, "bonded": "Rh to 3 Rh; C to 1 Rh (×4); O to 1 Rh; O to 3 Rh"}, "after": {"eV_against_the_top_on_the_structures_mesh": -0.14, "parting_Rh1–C18_Å": 2.06, "forming_C18–O20_Å": 1.36, "bonded": "Rh to 3 Rh; C to 1 Rh (×4); O to 1 Rh (×2)"}}, "at_the_top": {"bonds_to_the_slab_Å": {"Rh1–Rh(s)": [2.5, 2.72, 3.06], "C6–Rh(s)": [2.28], "O7–Rh(s)": [2.24], "C8–Rh(s)": [2.2], "C16–Rh(s)": [1.93], "C18–Rh(s)": [2.43], "O20–Rh(s)": [2.06, 2.17, 2.17]}, "own_bonds_Å": {"C2–C6": 1.51, "Rh1–O7": 2.17, "C6–O7": 1.34, "C6–C8": 1.45, "C8–C10": 1.45, "C10–C11": 1.5, "Rh1–O15": 2.06, "C10–O15": 1.27, "Rh1–C16": 2.07, "C16–O17": 1.18, "Rh1–C18": 1.98, "C18–O19": 1.18, "C18–O20": 1.66}, "bader_charge_e": -0.94, "bader_charges_e": {"Rh1": 0.66, "C2": 0.01, "C6": 0.58, "O7": -1.04, "C8": -0.1, "C10": 0.8, "C11": 0.01, "O15": -1.07, "C16": 0.84, "O17": -1.08, "C18": 1.08, "O19": -1.1, "O20": -0.79}, "work_function_eV": {"clean": 5.42, "with_it": 5.09}, "d_band_centre_of_the_bonded_atoms_when_clean_eV": -1.77, "largest_move_of_a_slab_atom_Å": 0.24, "wavenumbers_cm-1": "361i 52 60 73 85 94 98 133 140 151 157 181 200 206 217 222 245 266 288 299 334 346 374 388 414 433 435 473 501 555 579 631 648 818 862 896 963 977 987 999 1143 1189 1269 1336 1340 1379 1388 1404 1416 1423 1475 1772 1830 2855 2929 2934 3002 3024 3032 3046", "structure_Å": "Rh1 0.00 0.00 2.21; C2 -4.22 -1.09 2.85; H3 -3.98 -1.34 3.90; H4 -5.17 -0.55 2.82; H5 -4.34 -2.07 2.33; C6 -3.08 -0.29 2.28; O7 -1.93 -0.98 2.18; C8 -3.14 1.15 2.37; H9 -4.13 1.53 2.64; C10 -2.08 2.01 2.87; C11 -2.47 3.36 3.41; H12 -2.66 3.25 4.49; H13 -3.37 3.75 2.93; H14 -1.64 4.07 3.28; O15 -0.88 1.66 3.07; C16 0.81 -1.90 2.12; O17 1.10 -2.56 3.05; C18 1.75 0.90 2.42; O19 2.63 0.78 3.22; O20 1.91 2.24 1.47; Rh(s) 0.68 -1.71 0.21; Rh(s) -0.70 0.69 -0.09; Rh(s) 2.04 0.64 0.02; Rh(s) -3.39 0.68 0.24; Rh(s) -2.04 -1.69 0.06; Rh(s) 3.38 3.00 0.06; Rh(s) 0.64 3.03 0.05"}}, "notes": ["Whatever has over nine atoms other than H is in a wider cell than the rest. Each energy is taken against its own cell's clean slab."], "run_times": ["a search for a fragment's poses with the learned potential PET-MAD (119 atoms): 940 s on 16 vCPUs (AMD EPYC).", "a search for a step's saddles with the learned potential PET-MAD (120 atoms): 4,645 s on 16 vCPUs (AMD EPYC).", "rev-vdW-DF2 search for a saddle and its ends in our DFT code, with the learned potential PET-MAD choosing the steps (120 atoms): 3,524 s on 16 vCPUs (AMD EPYC).", "rev-vdW-DF2 relaxation of a slab in our DFT code (100 atoms): 59 s on 16 vCPUs (AMD EPYC).", "rev-vdW-DF2 single point on a slab in our DFT code, with a search for lower electronic states, 3 runs (100 to 120 atoms): 37 to 1,534 s each on 16 vCPUs (AMD EPYC).", "r²SCAN+rVV10 single point on a slab in our DFT code, with a search for lower electronic states, 2 runs (100 to 120 atoms): 352 to 773 s each on 16 vCPUs (AMD EPYC).", "optB88-vdW single point on a slab in our DFT code, with a search for lower electronic states, 2 runs (100 to 120 atoms): 75 to 170 s each on 16 vCPUs (AMD EPYC).", "RPBE single point on a slab in our DFT code, with a search for lower electronic states, 2 runs (100 to 120 atoms): 57 to 150 s each on 16 vCPUs (AMD EPYC).", "searches for saddles and their ends with a learned potential, and not DFT (120 atoms): 30 s on one shared H100.", "rev-vdW-DF2 force constants of an adsorbate by finite differences in our DFT code, 4 runs (120 atoms): 1,404 to 1,721 s each on 16 vCPUs (AMD EPYC)."]}